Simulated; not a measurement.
{"formula": "Ag2F3", "space_group": "R-3c", "property": "Bader charges", "method": {"name": "r²SCAN, with Bader's analysis of the density", "program": "our DFT code", "known_error": "In our tests on over 100 crystals, our DFT code's and VASP's mean charges of an element differed by 0.01 e in the median, and by about 0.3 e at most, in perchlorates, where our DFT code's match a calculation with all the electrons."}, "notes": ["A Bader charge is not an oxidation state: in a salt it's usually smaller, and in an alloy it also counts how the atoms share the space.", "Our own script averages the atoms' charges, and gives any maximum of the density on a bond between two like atoms of a non-metal or metalloid to those atoms.", "Electrons between the atoms, as in an electride, count as an atom's unless the density has a maximum there.", "The remaining notes are on the crystal's structure and ground state.", "Without a U, r²SCAN can turn an insulating oxide or halide with moments into a metal.", "r²SCAN can give a metal moments that are too large, or that the real one lacks, and can choose the wrong order."], "caution": "The crystal's structure or ground state is in some doubt; see the notes after the results.", "values": {"mean_charges_e": {"Ag": 1.03, "F": -0.69}, "mean_basin_volumes_Å3": {"Ag": 16.8, "F": 14.1}}, "structure": {"cell": {"a": 5.686, "c": 16.345}, "sites": [["Ag", "12c", 0, 0, 0.1539], ["F", "18e", 0.3096, 0, 0.25]], "relaxed_in": "r²SCAN", "starting_structure": "a calculated one from the Materials Project"}, "ground_state": {"method": "r²SCAN", "program": "our DFT code", "energy_above_hull_meV_per_atom": 54, "magnetic_order": "ferromagnetic"}, "notes_on_the_results": {"notes": ["The remaining notes are on the crystal's structure and ground state.", "The Ag ions lie on a symmetry axis and, by a rough count from the net moment, may have their d level partly filled, and no run started from a Jahn–Teller distortion that alternates from ion to ion. So r²SCAN could have missed a gap that needs such a distortion, or an order of the orbitals or charges."]}, "run_times": {"this_property": ["Our DFT code, r²SCAN single point with Bader charges (10 atoms, 675 k-points, spin-polarised): 16 s on 16 vCPUs (AMD EPYC)."]}}